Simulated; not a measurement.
{"formula": "CuMnRuO6", "space_group": "C2/c", "property": "magnetic ground state among collinear orders", "method": {"name": "r²SCAN+U (U = 3 eV on Cu and 1.7 eV on Mn)", "program": "dft", "known_error": "On oxides and halides with a U in our tests, it told rightly whether a magnet has a net moment or is an antiferromagnet in 158 of 184, missed measured ordered moments by 0.3 μB on average, and gave an order to 10 of 11 that really have none. Its competing phases and elements may have used any of our builds. Put on one zero, their energies agreed within 0.13 meV per atom in nine of ten, but about one magnetic run in fifty ended in another state."}, "notes": ["The moments are spins alone, and a site's is that within a sphere whose radius is about 0.4 of its atom's shortest bond. That holds only a third to three quarters of a 4d or 5d ion's spin.", "A label such as O3 counts that element's sites, in the structure's order.", "With a U, an order of the d orbitals can distort a crystal far more than it really does."], "caution": "Some of these results are doubtful; see the notes after them.", "structure": {"cell": {"a": 4.84, "b": 8.704, "c": 8.725, "beta": 90.97}, "sites": [["Cu", "4a", 0, 0, 0], ["Mn", "4e", 0, 0.3563, 0.25], ["Ru", "4e", 0, 0.6828, 0.25], ["O", "8f", 0.1532, 0.4839, 0.8684], ["O", "8f", 0.1808, 0.1563, 0.87], ["O", "8f", 0.1806, 0.2023, 0.3642]], "relaxed_in": "r²SCAN+U (U = 3 eV on Cu and 1.7 eV on Mn)", "starting_structure": "a calculated one from the Alexandria database"}, "values": {"magnetic_order": "antiferromagnetic", "kind_of_order_is_decided_in_this_method": false, "net_moment_μB_per_formula_unit": 0.0, "site_moments_μB": {"Cu": [0.71, -0.71], "Mn": [2.5, -2.5], "Ru": [0.97, -0.97], "O3": [0.04, -0.04], "O2": [0.16, -0.16]}, "list_of_orders": [{"order": "the ground state's order (spins opposed in 2/3 of the Mn–Ru pairs at 2.85 Å, all of the Cu–Mn pairs at 3.48 Å, all at 3.53 Å and all of the Cu–Ru pairs at 3.61 Å)", "energy_meV_per_magnetic_atom": -51}, {"order": "Cu opposed to Mn and Ru (spins opposed in none of the Mn–Ru pairs at 2.85 Å, all of the Cu–Mn pairs at 3.48 Å, all at 3.53 Å and all of the Cu–Ru pairs at 3.61 Å)", "energy_meV_per_magnetic_atom": -48}, {"order": "spins opposed in half of the Mn–Ru pairs at 2.85 Å, half of the Cu–Mn pairs at 3.48 Å, half at 3.53 Å and all of the Cu–Ru pairs at 3.61 Å", "energy_meV_per_magnetic_atom": -46}, {"order": "Cu and Mn opposed to Ru (spins opposed in all of the Mn–Ru pairs at 2.85 Å, none of the Cu–Mn pairs at 3.48 Å, none at 3.53 Å and all of the Cu–Ru pairs at 3.61 Å)", "energy_meV_per_magnetic_atom": -44}, {"order": "Cu and Ru opposed to Mn (spins opposed in all of the Mn–Ru pairs at 2.85 Å, all of the Cu–Mn pairs at 3.48 Å, all at 3.53 Å and none of the Cu–Ru pairs at 3.61 Å)", "energy_meV_per_magnetic_atom": -25}, {"order": "parallel spins", "energy_meV_per_magnetic_atom": 0}]}, "ground_state": {"method": "r²SCAN+U", "program": "dft", "energy_above_hull_meV_per_atom": 67}, "notes_on_the_results": {"notes": ["By their coarse meshes of k-points, the list's energies can be several meV off.", "The crystal's relaxation began in space group P-31c with 18 atoms in the primitive cell, and didn't keep that symmetry.", "The magnetic order is undecided, since the lowest states are too close to rank with confidence. One of them has a net moment of 4.0 μB per formula unit, and the values are for another. Spins are opposed in 2/3 of the Mn–Ru pairs at 2.85 Å and in all of the Cu–Mn pairs at 3.46 Å. The spins form alternating (100) layers, 2.4 Å apart.", "This is the lowest state found from 30 collinear starts. The list's distances and energies, per Cu or Mn or Ru atom, are from rougher runs with fewer k-points, on the structure relaxed from parallel spins. With the two compared states relaxed and with the full k-points, this state lies 54 meV per Cu or Mn or Ru atom below parallel spins. The list leaves out further states, from −39 up.", "The electrons with a U may settle in several states, and this is the lowest that a search found in this cell. The orbitals with a U have less symmetry than the starting structure, and the atoms were free to follow. A run that starts from free atoms' orbitals, with high parallel spins, ends instead in another metallic state. That lies 13 meV per atom above the lowest state that a search of the orbitals finds, with both on a starting guess that a learned potential had relaxed and DFT hadn't.", "The crystal comes out as a metal with its U, which suits insulators: a U favours moments, and an order of charges or orbitals that would open a gap can be missed.", "The ground state leaves out spin–orbit coupling, which is strong on Ru, and can change or remove the moments, and with them the order and any gap."]}}